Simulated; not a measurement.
{"formula": "C26H18Cl6FeN10S2", "space_group": "P-1", "property": "band gap", "method": {"name": "HSE06, without phonons or spin–orbit coupling, but for the values that name the coupling", "program": "dft", "known_error": ""}, "notes": ["If this gap lies between the filled and the empty d levels of Fe, HSE06 may overstate it, since in pyrite it sets such levels over 1 eV farther apart than GW does (Zhang and Jiang, 2021, Front. Chem. 9, 747972).", "Coordinates of k are in the reciprocal axes of the conventional cell."], "caution": "The crystal's structure or ground state is in some doubt; see the notes after the results.", "structure": {"cell": {"a": 8.327, "b": 8.174, "c": 11.272, "alpha": 87.06, "beta": 83.21, "gamma": 75.42}, "sites": [["Fe", "1a", 0, 0, 0], ["C", "2i", 0.0945, 0.2549, 0.8112], ["C", "2i", 0.0857, 0.1555, 0.213], ["C", "2i", 0.1881, 0.1705, 0.2983], ["C", "2i", 0.2483, 0.4511, 0.0851], ["C", "2i", 0.2927, 0.7629, 0.5514], ["C", "2i", 0.3089, 0.5143, 0.1805], ["C", "2i", 0.2957, 0.9511, 0.1152], ["C", "2i", 0.3521, 0.3315, 0.0117], ["C", "2i", 0.3369, 0.8427, 0.0145], ["C", "2i", 0.3495, 0.0691, 0.2917], ["C", "2i", 0.4047, 0.9579, 0.1984], ["C", "2i", 0.4709, 0.4552, 0.2029], ["C", "2i", 0.481, 0.7284, 0.9655], ["N", "2i", 0.0609, 0.1673, 0.8913], ["N", "2i", 0.1361, 0.0475, 0.123], ["N", "2i", 0.2131, 0.8425, 0.947], ["N", "2i", 0.2653, 0.7365, 0.8587], ["N", "2i", 0.4281, 0.6662, 0.8696], ["H", "2i", -0.0403, 0.2334, 0.2156], ["H", "2i", 0.1186, 0.4989, 0.0702], ["H", "2i", 0.1401, 0.2613, 0.3685], ["H", "2i", 0.2271, 0.6101, 0.2373], ["H", "2i", 0.292, 0.6838, 0.6318], ["H", "2i", 0.3067, 0.283, 0.9383], ["H", "2i", 0.4313, 0.0757, 0.3581], ["H", "2i", 0.47, 0.1234, 0.809], ["H", "2i", 0.528, 0.4997, 0.2721], ["S", "2i", 0.1381, 0.3805, 0.7022], ["Cl", "2i", 0.1512, 0.7141, 0.4614], ["Cl", "2i", 0.2306, 0.9761, 0.5951], ["Cl", "2i", 0.4991, 0.7169, 0.4759]], "relaxed_in": "r²SCAN+rVV10", "starting_structure": "a measured one from the Crystallography Open Database"}, "values": {"band_gap_eV": 2.58, "gap_type": "indirect, but nearly direct", "valence_top_at": "zone-boundary point k = (0.5, 0.5, 0)", "conduction_bottom_at": "zone-boundary point k = (0.5, 0, 0.5)", "least_direct_gap_eV": 2.59, "least_direct_gap_at": "zone-boundary point k = (0.5, 0, 0.5)", "band_gap_with_spin_orbit_eV": 2.58}, "ground_state": {"method": "r²SCAN+rVV10", "program": "dft", "energy_above_hull_meV_per_atom": 353, "band_gap_eV": 1.39, "magnetic_order": "none"}, "notes_on_the_results": {"notes": ["Spin–orbit coupling doesn't change the gap in r²SCAN on this structure, and so is taken not to change HSE06's.", "The remaining notes are on the crystal's structure and ground state.", "The crystal's relaxation moved far from the starting structure.", "Its volume ends 10% smaller than in the measured structure from which it began. The calculation leaves out thermal and zero-point expansion.", "An atom of Fe has a shortest bond of 1.91 Å, against 2.11 in the starting structure. So it may have ended in a lower spin state than the real crystal's, and then the structure, moments and gap aren't the real one's."]}, "run_times": {"this_property": ["HSE06 single point with band energies (63 atoms, 12 k-points, bands at 6 k-points): 56 s on 32 vCPUs (Intel Xeon).", "r²SCAN single point, 2 runs (63 atoms): 5 s (12 k-points) and 49 s (60 k-points) on 16 vCPUs.", "r²SCAN single point with band energies, 2 runs (63 atoms, 12 k-points): 47 s (bands at 31 k-points) and 74 s (bands at 95 k-points) on 16 vCPUs (Intel Xeon).", "r²SCAN+SOC single point with band energies (63 atoms, 12 k-points, with a search for the band edges over many further k-points): 56 s on 16 vCPUs (Intel Xeon).", "Together these used 91 vCPU-minutes.", "Of these, the runs added for a study of the band edges with spin–orbit coupling (methods run: r²SCAN, r²SCAN+SOC) used 62 vCPU-minutes.", "A calculation may also rest on runs that weren't added for it."]}}